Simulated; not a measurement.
{"material": "amorphous In₅₂Sn₂₈Zn₂₀ oxide", "nominal_atomic_percent": {"In": 20.47, "O": 60.63, "Sn": 11.02, "Zn": 7.87}, "how_its_cells_were_made": "The learned potential PET-MAD-S 1.6 cooled 6 melts of about 100 atoms (starting temperature 3300 to 4200 K) at 73 to 93 K/ps, with its pressure corrected to DFT's, to 45% of their starting temperature, and then to 300 K in a few ps. VASP, in r²SCAN+rVV10 without spin, then relaxed each glass's atoms and volume at 0 K. Springs kept the hot anions from pairing. So fast a quench leaves more disorder than a real glass has, and the composition may really crystallise or unmix.", "cell": "Number 1 of 6. One cell's values scatter about the glass's.", "atoms_in_the_cell": {"In": 20, "O": 60, "Sn": 11, "Zn": 8}, "structure": {"method": "A learned potential's quench, last relaxed in r²SCAN+rVV10 by our DFT code.", "cubic_cell_side_angstrom": 10.831, "positions_angstrom": {"In": [[0.11, 3.87, 8.02], [8.34, 2.01, 3.0], [3.0, 9.18, 0.47], [10.0, 7.44, 6.31], [5.93, 0.77, 5.65], [8.29, 9.24, 8.46], [5.78, 0.59, 0.13], [8.73, 1.42, 7.8], [2.82, 2.05, 10.2], [8.11, 5.88, 8.53], [4.07, 8.27, 4.92], [8.01, 4.91, 1.14], [0.62, 1.06, 1.43], [2.42, 7.89, 7.82], [0.48, 4.41, 1.51], [3.4, 6.49, 2.31], [4.43, 10.31, 8.12], [5.64, 3.02, 8.5], [5.26, 3.78, 0.81], [8.05, 3.86, 6.05]], "O": [[4.77, 10.13, 1.71], [6.3, 5.62, 0.15], [10.51, 6.48, 1.43], [6.6, 4.78, 7.76], [4.75, 9.33, 10.01], [6.86, 3.29, 2.19], [1.88, 9.89, 7.95], [2.0, 0.15, 2.63], [6.7, 2.58, 10.37], [2.3, 5.28, 1.07], [9.73, 7.5, 8.4], [7.95, 6.05, 2.88], [5.62, 9.7, 4.63], [7.23, 8.42, 1.05], [1.75, 2.44, 8.37], [4.85, 4.93, 2.68], [1.15, 6.85, 6.56], [6.48, 10.29, 7.36], [4.25, 8.56, 7.0], [10.19, 9.26, 2.25], [5.21, 7.6, 3.01], [6.87, 7.63, 8.81], [8.31, 8.61, 6.37], [3.62, 6.24, 8.3], [8.0, 8.6, 3.69], [6.39, 4.37, 4.9], [7.51, 10.52, 10.01], [1.3, 2.76, 0.58], [10.37, 1.38, 3.24], [4.72, 1.66, 4.14], [3.97, 3.97, 9.96], [2.19, 8.25, 2.2], [6.99, 2.2, 7.01], [3.99, 0.83, 6.61], [4.58, 1.25, 9.27], [9.36, 5.33, 6.87], [2.37, 9.33, 4.95], [4.28, 3.66, 6.92], [1.53, 1.45, 5.42], [4.04, 7.09, 0.32], [9.11, 3.58, 4.26], [4.26, 1.91, 1.09], [9.44, 3.45, 1.36], [7.84, 0.83, 4.72], [9.2, 3.12, 8.95], [9.99, 8.97, 10.4], [10.65, 9.6, 5.09], [1.74, 7.68, 9.94], [9.95, 2.54, 6.53], [7.41, 0.18, 1.95], [8.98, 5.83, 10.35], [0.99, 4.18, 3.58], [9.73, 0.83, 0.33], [3.06, 6.38, 4.39], [1.34, 4.04, 6.16], [10.6, 6.85, 4.3], [5.67, 6.85, 5.63], [9.85, 10.61, 8.06], [0.82, 5.26, 9.51], [1.85, 0.03, 10.65]], "Sn": [[9.4, 7.45, 2.81], [6.33, 9.37, 2.77], [1.09, 9.43, 3.46], [6.19, 6.02, 3.85], [0.04, 2.67, 4.73], [10.62, 7.02, 10.2], [5.89, 7.6, 10.53], [2.81, 5.68, 10.01], [8.73, 10.0, 0.72], [2.79, 2.43, 6.64], [1.34, 5.65, 4.96]], "Zn": [[3.82, 0.81, 2.72], [8.76, 10.02, 4.95], [5.44, 3.25, 3.65], [0.49, 10.3, 9.32], [6.35, 8.5, 6.49], [1.29, 10.47, 6.21], [4.94, 5.54, 6.97], [8.72, 2.43, 10.64]]}}, "density": {"method": "The volume that VASP's r²SCAN+rVV10 gave after the learned potential's quench.", "known_error": "It was 4% from the measured density (root mean square) in 45 oxide glasses and dense films.", "g_per_cm3": 6.65}, "thermal_conductivity": {"method": "Calculated by the harmonic theory of Allen and Feldman, in r²SCAN+rVV10 without spin, by our plane-wave PAW DFT code. That relaxed the cell's atoms again at its volume, to 0.003 eV/Å, and found its force constants by perturbation theory, at 500 eV and Γ. They were interpolated to 4×4×4 wavevectors, with the long-ranged forces of the Born charges. A mode's diffusivity sums its couplings to the others by the heat flux, and we gave that sum's delta function a Gaussian's standard deviation of 0.99 meV, which is four spacings of the lower half of the modes. The modes have Bose–Einstein statistics, and the structure is frozen at every temperature. Anharmonicity, the long free paths of sound waves, any electrons' heat and a film's interfaces are left out.", "known_error": "It usually reads low, and it failed its check on films. For about 55 bulk oxide glasses at room temperature, it gave a median 0.8 of the measured value, and 0.65 to 1.1 for eight in ten. About a quarter of those were measured as diffusivities, which we multiplied by our own heat capacities. For 19 oxide and nitride films the median was 0.8 too, but that range was 0.5 to 1.6, and it predicted the changes between one laboratory's films no better than assuming none. In–Zn and In–Ga–Zn oxides read 0.45 to 0.75, and no oxide of Hf or Zr could be checked. Other temperatures are nearly unchecked, and the cold values can be much lower still, as Si₃N₄'s was at 100 K.", "cautions": ["Some of these results are doubtful; see the notes after them."], "at_300_k_w_per_m_k": 0.78, "along_x_y_and_z_at_300_k_w_per_m_k": [0.791, 0.762, 0.787], "by_temperature_w_per_m_k": {"100 K": 0.44, "150 K": 0.576, "200 K": 0.67, "250 K": 0.735, "300 K": 0.78, "400 K": 0.835, "500 K": 0.864, "600 K": 0.882}, "notes_on_the_results": {"cautions": ["In this cell, the Bragg reflections are near or over our limit for a glass, so there may be some crystalline order."]}}, "dielectric_response": {"method": "Perturbation theory in r²SCAN+rVV10 by our DFT code, on a shifted 2×2×2 mesh, with the ions' part from the harmonic modes at Γ. One soft mode can dominate that part in a cell.", "known_error": "These weren't themselves checked against measurements. In 356 oxide cells both constants were a median 2% above those of a method in VASP, whose static constant erred by about 25% against measured oxides. That one was 1.6 to 1.8 times too high for five of nine films with much La or Zr, and only 0.4 to 0.6 of the four highest measured constants, those of Nb₂O₅, SrTa₂O₆, LaLuO₃ and a bismuth borate.", "electronic_dielectric_constant": 4.47, "static_dielectric_constant": 16.3, "mean_born_charges_e": {"In": 3.29, "O": -2.12, "Sn": 3.97, "Zn": 2.19}}, "run_times": ["r²SCAN+rVV10 relaxation, perturbation theory with a field and Allen–Feldman sums in our DFT code (99 atoms): 734 s on 16 vCPUs (AMD EPYC)."]}